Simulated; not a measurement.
{"series": "Ru in place of Si at the grain boundaries of NiSi2 (fluorite)", "what_changes": "the boundary", "about": "These values are gathered from the members' own records, and the series may have further members that aren't given here. A pair of members is compared in the methods that have both. The methods disagree on it if two put it in opposite orders, each by more than any stated margin, and it's otherwise too close to tell if one is within that margin. Signs are counted likewise. A percentage is null where the mean size is within the margin. Agreement between methods doesn't show that they're right.", "quantities": [{"quantity": "segregation energy, in eV: the guest's lowest form at the boundary less its lowest in the bulk, so negative where it's bound", "methods_and_checks": ["r²SCAN relaxations, from a learned potential's search, with the other methods as single points on those structures, scaled to their own lattices. They're at 0 K, with one guest in a small periodic cell. A guest is kept to its named sort of site, in the bulk too, though it may prefer another. In our tests on 6 cases in conducting compounds, twice the area moved the lowest segregation energy by 0.03 eV on average (3% of the mean size, and at most 0.05 eV), and the change in the work of separation by 0.02 eV on average (2% of the mean size, and at most 0.03 eV). Harder searches on other potentials found a form over 0.05 eV lower, in the bulk or at the boundary, in 1 of 20 random cases, and on the faces in 1 of 20. The wider cells were of NiAl, RuAl and TiN, the searches were in those, ZrN and TaN, and neither had a silicide or an antisite. The perfect crystal's energy, from which a segregation energy counts, is corrected to a cell of 324 sites, by r²SCAN's change there, in every method. Too few measurements could be compared to pass or fail our segregation energies in conducting compounds. Against the only one, a loosely measured free energy in NiAl, r²SCAN bound the guest too strongly, by 438% of the measured size."], "members": [{"member": "Σ11 (113)[1-10] symmetric tilt boundary", "r²SCAN": -0.81, "PBEsol": -0.72, "RPBE": -0.79}, {"member": "Σ5 (310)[001] symmetric tilt boundary", "r²SCAN": -0.44, "PBEsol": -0.29, "RPBE": -0.39}], "agreement": {"margin": 0.05, "all methods": {"on_each_member's_sign": {"agree": 2, "disagree": 0}, "on_each_pair's_order": {"agree": 1, "disagree": 0}}, "PBEsol against r²SCAN": {"on_each_member's_sign": {"agree": 2, "disagree": 0}, "on_each_pair's_order": {"agree": 1, "disagree": 0}, "mean_difference": 0.12, "mean_absolute_difference_as_percent_of_the_mean_size": 19.2, "mean_absolute_difference_in_changes_between_members_as_percent_of_their_mean_size": 16.2}, "RPBE against r²SCAN": {"on_each_member's_sign": {"agree": 2, "disagree": 0}, "on_each_pair's_order": {"agree": 1, "disagree": 0}, "mean_difference": 0.035, "mean_absolute_difference_as_percent_of_the_mean_size": 5.6, "mean_absolute_difference_in_changes_between_members_as_percent_of_their_mean_size": 8.1}}}, {"quantity": "change in the ideal work of separation, in eV for each guest, when the boundary is parted into two free faces, with the guest in its lowest form on or just under either face", "methods_and_checks": ["r²SCAN relaxations, from a learned potential's search, with the other methods as single points on those structures, scaled to their own lattices. They're at 0 K, with one guest in a small periodic cell. A guest is kept to its named sort of site, in the bulk too, though it may prefer another. In our tests on 6 cases in conducting compounds, twice the area moved the lowest segregation energy by 0.03 eV on average (3% of the mean size, and at most 0.05 eV), and the change in the work of separation by 0.02 eV on average (2% of the mean size, and at most 0.03 eV). Harder searches on other potentials found a form over 0.05 eV lower, in the bulk or at the boundary, in 1 of 20 random cases, and on the faces in 1 of 20. The wider cells were of NiAl, RuAl and TiN, the searches were in those, ZrN and TaN, and neither had a silicide or an antisite. Too few measurements could be compared to pass or fail our changes to cohesion in conducting compounds. r²SCAN had the right sign for 0 of 2 guests that mechanical tests find to strengthen NiAl's boundaries, or for 2 of 2 with the guest left where the cut finds it. No other compound was checked."], "members": [{"member": "Σ11 (113)[1-10] symmetric tilt boundary", "r²SCAN": 1.02, "PBEsol": 0.79, "RPBE": 0.68}, {"member": "Σ5 (310)[001] symmetric tilt boundary", "note": "A form that counts on the faces moves three or more of the host's atoms by over 0.6 Å in this narrow cell, so its energy may depend on the coverage. Relaxed again without the guest, the host of the form that the cut leaves ends in another form, 0.23 eV below the clean parted cell in r²SCAN. The guest's energies there count from that host. If it takes that form only once the guest has gone, they're too high by as much. So its faces are metastable, and the value of a guest that disturbs them is unsure by up to about 0.9 eV. ", "r²SCAN": 0.64, "PBEsol": 0.3, "RPBE": 0.46}], "agreement": {"margin": 0.05, "all methods": {"on_each_member's_sign": {"agree": 2, "disagree": 0}, "on_each_pair's_order": {"agree": 1, "disagree": 0}}, "PBEsol against r²SCAN": {"on_each_member's_sign": {"agree": 2, "disagree": 0}, "on_each_pair's_order": {"agree": 1, "disagree": 0}, "mean_difference": -0.285, "mean_absolute_difference_as_percent_of_the_mean_size": 34.3, "mean_absolute_difference_in_changes_between_members_as_percent_of_their_mean_size": 28.9}, "RPBE against r²SCAN": {"on_each_member's_sign": {"agree": 2, "disagree": 0}, "on_each_pair's_order": {"agree": 1, "disagree": 0}, "mean_difference": -0.26, "mean_absolute_difference_as_percent_of_the_mean_size": 31.3, "mean_absolute_difference_in_changes_between_members_as_percent_of_their_mean_size": 42.1}}}]}